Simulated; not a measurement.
{"formula": "Sc2Si2O7", "space_group": "Fd-3m", "property": "point defect", "of": {"defect": "Ce on Sc's site"}, "method": {"name": "HSE06 supercell at one k-point, with the atoms held where r²SCAN left them after a search in PBEsol, and corrected for its size", "program": "VASP 6.6.1, with our DFT code for the band gap and the permittivities, and pydefect 0.10.1 for the correction", "known_error": "Levels of a 4f shell weren't checked against measurement, but in r²SCAN Eu's lay 1.1 and 2.9 eV nearer the valence band, in two crystals, than an empirical model of spectra puts them."}, "notes": ["Charges from +1 to −1 were calculated, in a supercell of 88 atoms whose images lie 9.3 Å apart. There, at one mean-value k-point, away from Γ, VASP relaxed eleven defect structures with PBEsol, and then, with r²SCAN, the best at each charge that the defect held. A relaxation stops, often at its first step in the second functional, once it is predicted to gain under 4 meV more in the first or 8 meV in the second, and that gain is counted. One that runs out of steps may have up to 50 meV left. The size correction (after Kumagai and Oba) uses a static permittivity of 23.", "Where Ce has a partly filled d or f shell, its levels are less sure, since its structures and spins come from semilocal functionals, and a hybrid too can misplace such a shell. Spin–orbit coupling is left out, though it is strong in the f shell of Ce.", "Only the nearest neighbours are listed, so longer bonds may be left out.", "The remaining notes are on the crystal's structure and ground state.", "The measured crystal that matches it was made under high pressure, and may be only metastable at normal pressure.", "A real form can lie above another if it is made at high pressure or temperature. DFT can also misrank two forms, as r²SCAN puts rutile above anatase, and hcp Co above bcc.", "The gap in r²SCAN is typically 20 to 30% too narrow, by our tests."], "caution": "Some of these results are doubtful; see the notes after them.", "values": {"host_band_gap_eV": 5.67, "stable_charges": [1, 0], "transition_levels": [{"charges": "+1/0", "above_valence_band_eV": 2.96, "below_conduction_band_eV": 2.72}]}, "structure": {"origin_choice": 2, "cell": {"a": 9.286}, "sites": [["Sc", "16c", 0, 0, 0], ["Si", "16d", 0.5, 0.5, 0.5], ["O", "8a", 0.125, 0.125, 0.125], ["O", "48f", 0.4261, 0.125, 0.125]], "relaxed_in": "r²SCAN", "starting_structure": "a measured one from the Crystallography Open Database"}, "ground_state": {"method": "r²SCAN", "program": "our DFT code", "energy_above_hull_meV_per_atom": 68, "magnetic_order": "none"}, "notes_on_the_results": {"notes": ["VASP then ran HSE06 on two of the defect's structures and on the perfect cell, with the atoms held. Those are the states that were stable in r²SCAN or might become so, with any other spin that lay lowest in PBEsol but that neither of the two could hold, and the hybrid hasn't tested any other charge. The valence-band top is the perfect cell's highest level, moved by r²SCAN's step from its k-point to the true top, and the gap of 5.7 eV is HSE06's by our DFT code.", "As the Fermi level rises through the gap, the defect's charge goes from +1 to 0. (+1/0) lies 2.96 eV above the valence-band top and 2.72 eV below the conduction-band bottom. No negative state was found to be stable in the gap.", "Counting from the valence-band top, the study from r²SCAN's energies, in the same gap, has (+1/0) at 3.30 eV.", "At a charge of +1, it has 8 O at 2.14 to 2.36 Å, where Sc had 8 O at 2.01 to 2.32 Å. At a charge of 0, with one unpaired electron and 98% of the atoms' spin on one Ce, it has 8 O at 2.23 to 2.42 Å, where Sc had 8 O at 2.01 to 2.32 Å.", "HSE06 often makes so wide a gap too narrow, by a few tenths of an eV or, in the widest, by over 2 eV, so levels may lie further from one edge or both than is given, and one just inside the true gap may be missed.", "The remaining notes are on the crystal's structure and ground state.", "The crystal lies 68 meV per atom above another structure of this formula, a measured one (COD 1528085) in space group C2/m."]}, "run_times": {"this_property": ["Our DFT code, r²SCAN single point (22 atoms, 4×4×4 k-mesh): 7 s on 4 vCPUs (AMD EPYC).", "Our DFT code, HSE06 single point with band energies (22 atoms, 3×3×3 k-mesh, bands at 3 k-points): 28 s on 16 vCPUs (AMD EPYC).", "Our DFT code, r²SCAN single point with band energies (22 atoms, 5×5×5 k-mesh, bands at 4 k-points): 4 s on 4 vCPUs (Intel Xeon 6975P-C).", "Our DFT code, r²SCAN DFPT Γ-point phonons, permittivity and Born charges with their ground state (22 atoms, 4×4×4 k-mesh, further k-points of its own for the field's response): 33 s on 16 vCPUs (AMD EPYC).", "pydefect, finite-size charge corrections, 12 runs: 2 to 3 s each on 4 vCPUs (AMD EPYC), summing to 27 s.", "Its runs, timed or not, include those on the perfect crystal, and the semilocal search for the defect's structures."]}}